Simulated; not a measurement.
{"formula": "CeY4N5", "space_group": "I4/m", "property": "relaxed structure and formation energy", "method": {"name": "r²SCAN", "program": "dft", "known_error": "On compounds other than oxides and halides in our tests, it missed measured formation enthalpies by 0.06 eV per atom and volumes by 1.6% on average. Its competing phases and elements may have used any of our builds. Put on one zero, their energies agreed within 0.13 meV per atom in nine of ten, but about one magnetic run in fifty ended in another state."}, "notes": ["A learned potential took the relaxation's first steps, and DFT finished it. No distortion of lower symmetry was looked for, except any that an order of spins or orbitals brings, so the crystal may be unstable against one.", "The hull is built from a list of measured and predicted phases of these elements, in the same method. Most of those were relaxed by a learned potential and then loosely by DFT, which in a few left the potential's cell as it was.", "In our tests the cohesive energies of 22 transition metals missed by 0.4 eV per atom on average, and a compound carries its elements' errors in proportion.", "The states at the Fermi level are averaged over about 0.1 eV.", "A label such as N1 counts that element's sites, in the structure's order.", "The formation energy is relative to fcc Ce, hcp Y (ferromagnetic in r²SCAN, unlike the real metal; the moments lower that metal by about 40 meV per Y atom) and N₂ molecules.", "Our list of phases has no other structure of this formula, so none was compared.", "r²SCAN leaves the 4f electron of trivalent Ce at the Fermi level, which can make an insulator a metal. A partly filled 4f shell has several states in r²SCAN, and a calculation can end in one that is up to 0.1 eV per atom above the lowest.", "The moment on Ce is the spin alone, without the orbital moment, which opposes the spin and is usually larger."], "caution": "Some of these results are doubtful; see the notes after them.", "structure": {"cell": {"a": 7.793, "c": 4.927}, "sites": [["Ce", "2a", 0, 0, 0], ["Y", "8h", 0.1982, 0.4, 0], ["N", "2b", 0, 0, 0.5], ["N", "8h", 0.0988, 0.6996, 0]], "relaxed_in": "r²SCAN", "before_relaxation": {"source": "a calculated one from the Alexandria database", "space_group": "I4/m", "cell": {"a": 7.811, "c": 4.94}, "sites": [["Ce", "2a", 0, 0, 0], ["Y", "8h", 0.1982, 0.3999, 0], ["N", "2b", 0, 0, 0.5], ["N", "8h", 0.0975, 0.7027, 0]]}}, "values": {"formation_energy_eV_per_atom": -1.898, "energy_above_hull_meV_per_atom": 9, "cohesive_energy_eV_per_atom": 6.34, "band_gap_eV": 0.0, "states_at_fermi_level_per_eV_per_atom": 0.49, "unenhanced_sommerfeld_coefficient_mJ_per_K2_per_mol_of_atoms": 1.16, "density_g_per_cm3": 6.28, "volume_Å3_per_atom": 14.96, "magnetic_order": "ferromagnetic", "kind_of_order_is_decided_in_this_method": false, "net_moment_μB_per_formula_unit": 0.45, "dimensions_of_bonding": 3, "is_polar": false, "nearest_neighbours_Å": {"Y–N": 2.44, "Ce–N": 2.46}, "neighbours": {"Ce": "6 N at 2.46 Å and 12 Y (4 at 3.48 and 8 at 3.49 Å) [CeN₆ octahedron]", "Y": "6 N (1 at 2.44, 3 at 2.46 and 2 at 2.48 Å), 9 Y at 3.46 to 3.50 Å and 3 Ce (1 at 3.48 and 2 at 3.49 Å) [YN₆ octahedron]", "N1": "2 Ce at 2.46 Å and 4 Y at 2.48 Å", "N2": "5 Y (1 at 2.44, 3 at 2.46 and 1 at 2.48 Å) and 1 Ce at 2.46 Å"}, "lowest_mixture_of_other_formulas": [{"formula": "YN", "space_group": "Fm-3m", "share_of_atoms": 0.8, "formation_energy_eV_per_atom": -1.959, "structure_is_from": "the Materials Project"}, {"formula": "CeN", "space_group": "Fm-3m", "share_of_atoms": 0.2, "formation_energy_eV_per_atom": -1.7, "structure_is_from": "the Materials Project"}], "energy_above_that_mixture_meV_per_atom": 9}, "notes_on_the_results": {"notes": ["Through its 6 N, Ce shares edges with 12 Y, and corners with 2 Ce (Ce–N–Ce 180°) and 4 Y. Through its 6 N, Y shares edges with 3 Ce and 9 Y, and corners with 1 Ce and 5 Y (Y–N–Y 179 to 180°).", "The relaxed crystal is itself among the listed phases, one from Alexandria.", "The magnetic order is undecided, since the lowest states are too close to rank with confidence. DFT often gives a metal weak moments that the real one lacks, so this one's may not be real."]}, "run_times": {"relaxation_and_ground_state": ["The learned potential PET-MAD, first guess at the structure, which DFT may not use (10 atoms): 13 s on 4 vCPUs (AMD EPYC).", "r²SCAN single point, 7 runs (10 atoms): from 11 s (256 k-points, light settings) to 25 s (256 k-points, spin-polarised, light settings) on 4 vCPUs (Intel Xeon), summing to 2.1 min.", "r²SCAN single point, 6 runs (spin-polarised): from 13 s (10 atoms, 640 k-points) to 51 s (20 atoms, 320 k-points) on 16 vCPUs (Intel Xeon), summing to 2.3 min.", "r²SCAN relaxation, 3 runs (10 atoms, 256 k-points): from 9 s (5 steps) to 31 s (spin-polarised, 6 steps) on 16 vCPUs (Intel Xeon), summing to 55 s.", "r²SCAN single point with band energies, 2 runs (10 atoms, 640 k-points, bands at 194 k-points, spin-polarised): 23 to 26 s each on 16 vCPUs (Intel Xeon).", "Together these used 74 vCPU-minutes."]}}